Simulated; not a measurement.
{"formula": "TbNiBC", "space_group": "P4/nmm", "property": "electric field gradients and quadrupole couplings", "method": {"name": "r²SCAN", "program": "our DFT code", "known_error": "In our tests on 74 crystals, 83 quadrupole couplings of various elements lay typically 10% from the measured ones, and within 25% four times in five, though small ones can be far off."}, "notes": ["The gradients are for atoms at rest. Vzz is the tensor's principal value of largest size. A coupling is the size of eQVzz/h, for the isotope's tabulated quadrupole moment Q (Stone, IAEA, INDC(NDS)-0833, 2021).", "The gradient at Ni is less sure than the known error says. In our repeats of gradients over 0.3 × 10²¹ V/m² that passed our other checks, our DFT code's and VASP's sizes differed by over a quarter at 17 of 48 sites of Ni and 12 of 44 of Ir, against 4% of all others.", "In our tests on five metals of lanthanides with 4f in the core, each relaxed in both codes, our DFT code's and VASP's gradients at atoms other than the lanthanide and Pt differed by up to a quarter, and small ones and their asymmetries by more.", "Any hyperfine field from the 4f moments of Tb is left out.", "The remaining notes are on the crystal's structure and ground state.", "Tb is calculated as trivalent, with its 4f electrons held in the core, so their moment and levels are left out. Its PAW file is pslibrary's, regenerated with an added f projector that was set by agreement with VASP."], "caution": "Some of these results are doubtful; see the notes after them.", "values": {"sites": {"Tb": {"Vzz_1e21_V_per_m2": null}, "Ni": {"Vzz_1e21_V_per_m2": 3.08, "asymmetry": 0.0, "isotope": "61Ni", "quadrupole_coupling_size_MHz": 12.1, "highest_NQR_line_MHz": 6.04}, "B": {"Vzz_1e21_V_per_m2": -1.63, "asymmetry": 0.0, "Vzz_axis": "along c (towards a neighbouring C)", "isotope": "11B", "quadrupole_coupling_size_MHz": 1.6, "highest_NQR_line_MHz": 0.801}, "C": {"Vzz_1e21_V_per_m2": -1.78, "asymmetry": 0.0}}}, "structure": {"origin_choice": 2, "cell": {"a": 3.593, "c": 7.51}, "sites": [["Tb", "2c", 0.25, 0.25, 0.3327], ["Ni", "2a", 0.75, 0.25, 0], ["B", "2c", 0.25, 0.25, 0.8571], ["C", "2c", 0.25, 0.25, 0.6584]], "relaxed_in": "r²SCAN", "starting_structure": "a calculated one from the Open Quantum Materials Database"}, "ground_state": {"method": "r²SCAN", "program": "our DFT code", "energy_above_hull_meV_per_atom": 0, "magnetic_order_without_4f_moments": "none"}, "notes_on_the_results": {"notes": ["In 10²¹ V/m², Vzz comes out as +8.25 (asymmetry 0.00) at Tb. That isn't given as a value, since the 4f electrons are frozen as a round shell, which leaves out their own gradient.", "By Löwdin's projections, B's p orbital along the axis of Vzz holds 0.98 electrons, and the two across it 0.85 each on average. These counts move charge from anions to cations, so they compare only between sites with like neighbours, and to about 0.03 electron. In our tests an imbalance of under 0.2 electron followed the gradient poorly.", "At Ni and C, a coarser mesh of k-points may change the gradient by up to a quarter, or by 0.04 × 10²¹ V/m² where it is small."]}, "run_times": {"this_property": ["Our DFT code, r²SCAN single point with electric field gradients (8 atoms, 4,046 k-points): 13 s on 16 vCPUs (AMD EPYC).", "Our DFT code, r²SCAN single point with electric field gradients (8 atoms, 1,960 k-points): 26 s on 4 vCPUs (AMD EPYC).", "Our DFT code, r²SCAN single point (8 atoms, 968 k-points): 20 s on 4 vCPUs (AMD EPYC).", "Together these used 6.5 vCPU-minutes."]}}